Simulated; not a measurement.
{"formula": "InTaF6", "space_group": "Fm-3m", "property": "refractive index and optical absorption", "method": {"name": "r²SCAN by independent particles, moved to HSE06's gap, without excitons, local fields, phonons or spin–orbit coupling", "program": "dft", "known_error": "In our tests on 54 crystals with direct gaps over 1.2 eV, it missed the refractive index measured below the gap by 3% on average, while Abbe numbers were about a quarter too high, and absorption near the edge was often only half the measured."}, "notes": ["The onsets share the error of HSE06's gap. We have no test on such crystals, and in our tests on other compounds of early transition metals HSE06 was usually wider than the measured gap, mostly an edge of absorption, by 0.4 to 1.0 eV.", "The remaining notes are on the crystal's structure and ground state.", "The gap of a halide in r²SCAN is typically 25 to 35% too narrow, by our tests.", "With spin–orbit coupling a gap in r²SCAN is usually too narrow, so it needn't be nearer the real one than the gap without."], "caution": "Some of these results are doubtful; see the notes after them.", "structure": {"cell": {"a": 9.369}, "sites": [["In", "4a", 0, 0, 0], ["Ta", "4b", 0.5, 0.5, 0.5], ["F", "24e", 0.2964, 0, 0]], "relaxed_in": "r²SCAN", "starting_structure": "a calculated one, made by putting other elements into a structure from the Materials Project or the Crystallography Open Database and relaxing it with the learned potential PET-OMat"}, "values": {"refractive_index_at_long_wavelengths": 1.46, "electronic_permittivity": 2.14, "refractive_index_at_589_nm": 1.48, "abbe_number": 30, "onset_of_direct_absorption_at_1_per_μm_eV": 4.93, "onset_above_band_gap_eV": 0.04, "onset_of_direct_absorption_at_10_per_μm_eV": 6.27, "direct_absorption_at_589_nm_per_μm": 0, "efficiency_of_an_ideal_solar_cell_0.5_μm_thick_by_direct_absorption_percent": 0.0}, "ground_state": {"method": "r²SCAN", "program": "dft", "energy_above_hull_meV_per_atom": 27, "magnetic_order": "none"}, "notes_on_the_results": {"notes": ["Every transition is moved up by 0.78 eV, which makes the least direct gap 4.89 eV, as in HSE06. That is also its band gap.", "The transition across r²SCAN's least direct gap, at L, is weak: its Kane energy 2|p|²/m is 0.13 eV, as a mean over polarisations. The first transition at that point whose mean Kane energy is 1 eV or more lies 1.31 eV higher.", "Up to 12 eV, the mean ε₂, smoothed, has 6 peaks, of which the lowest in energy and the most prominent are 6.1 at 6.9 eV, 8.4 at 8.6 eV, 1.1 at 10.4 eV and 1.0 at 11.0 eV.", "Spin–orbit coupling, which is left out, narrows the least direct gap by 0.11 eV, and may move the onsets by as much.", "The remaining notes are on the crystal's structure and ground state.", "The crystal lies 27 meV per atom above another structure of this formula, one built by analogy with a form of InTaCl₆, in space group P1."]}, "run_times": {"this_property": ["HSE06 single point with band energies (8 atoms, 3×3×3 k-mesh, bands at 3 k-points): 11 s on 16 vCPUs (AMD EPYC).", "r²SCAN single point with independent-particle optics, 2 runs (8 atoms, 5×5×5 k-mesh): 7 s (1 k-point for the optics, 25 empty bands) and 27 s (43 empty bands) on 4 vCPUs (AMD EPYC).", "Together these used 5.2 vCPU-minutes."]}}